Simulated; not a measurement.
{"formula": "Rb2Np3IrO12", "space_group": "P1", "property": "a calculation that gave no result", "of": {"calculation": "a fit to the energies of spin orders", "settings": {"transition": "Curie"}}, "method": {"name": "a fit to the energies of spin orders, for the crystal as relaxed in r²SCAN+U (U = 1 eV on Np)", "program": "The DFT code for the ground state"}, "notes": ["The remaining notes are on the crystal's structure and ground state.", "The ground state's moments on neptunium are the spins alone, without the orbital moments that spin–orbit coupling brings. The real moments on neptunium, and their order, may be quite different, or they may vanish.", "The magnetic orders were compared without spin–orbit coupling, which is strong on Ir, and can change which is lowest.", "r²SCAN+U can choose the wrong magnetic order, or give one to a crystal that really has none."], "caution": "The crystal's structure or ground state is in some doubt; see the notes after the results.", "structure": {"cell": {"a": 7.487, "b": 7.491, "c": 7.512, "alpha": 62.93, "beta": 63.03, "gamma": 63.28}, "sites": [["Rb", "1a", 0, 0, 0], ["Rb", "1a", 0.2835, 0.2468, 0.2708], ["Np", "1a", 0.0598, 0.6576, 0.6684], ["Np", "1a", 0.5614, 0.1594, 0.6684], ["Np", "1a", 0.5617, 0.6592, 0.169], ["Ir", "1a", 0.5593, 0.66, 0.669], ["O", "1a", 0.2196, 0.3556, 0.7327], ["O", "1a", 0.2574, 0.7162, 0.7343], ["O", "1a", 0.2588, 0.7185, 0.3255], ["O", "1a", 0.487, 0.966, 0.6219], ["O", "1a", 0.4971, 0.9951, 0.977], ["O", "1a", 0.5083, 0.5885, 0.9671], ["O", "1a", 0.6052, 0.7372, 0.3718], ["O", "1a", 0.6144, 0.3243, 0.362], ["O", "1a", 0.6258, 0.3545, 0.7208], ["O", "1a", 0.8601, 0.6024, 0.6048], ["O", "1a", 0.8627, 0.6037, 0.01], ["O", "1a", 0.901, 0.9584, 0.6078]], "relaxed_in": "r²SCAN+U (U = 1 eV on Np)", "starting_structure": "a calculated one from the Alexandria database"}, "ground_state": {"method": "r²SCAN+U", "program": "dft", "energy_above_hull_meV_per_atom": 63, "magnetic_order": "ferrimagnetic", "kind_of_order_is_decided_in_this_method": false}, "notes_on_the_results": {"notes": ["The calculation in r²SCAN+U (U = 1 eV on Np) gave no ordering temperature. The couplings were to be fitted to the energies of collinear orders. 12 runs were made, in cells of up to 72 atoms, of which 2 are left out, for moments that changed their sizes or directions. The k-meshes have 36 to 75 points. That leaves too few to fix the couplings, so there are no values. Spins that turn over or change size with their order don't follow a Heisenberg model.", "The remaining notes are on the crystal's structure and ground state.", "The crystal's relaxation began in space group R-3m with 18 atoms in the primitive cell, and didn't keep that symmetry.", "The magnetic order is undecided, since the lowest states are too close to rank with confidence.", "Against the structure on which the magnetic orders were first compared, the lowest one's relaxation shifts atoms by up to 0.54 Å.", "The crystal has moments on Ir, which has no U, and in our tests on such compounds so narrow a gap in r²SCAN+U was typically a seventh of HSE06's."]}, "run_times": {"this_calculation": ["r²SCAN+U single point, 12 runs (spin-polarised): from 4.5 min (36 atoms, 75 k-points) to 34 min (72 atoms, 36 k-points) on 16 vCPUs, summing to 2.3 h."]}}